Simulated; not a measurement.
{"formula": "YNiGa2", "space_group": "Cmcm", "property": "optical response and colour of a metal", "method": {"name": "r²SCAN", "program": "dft", "known_error": "In our tests on 21 metals, its reflectance near 633 nm missed the measured one by 4 percentage points in the median, but by 19 to 28 in copper, TiN and AuAl₂, and in an earlier test by 38 in VN."}, "notes": ["The spectrum is that of independent particles, without local fields or spin–orbit coupling. The free electrons' damping isn't calculated, but taken as 0.1 eV. The transitions between bands are smeared by 0.1 eV, and their lifetimes, which would smooth peaks and dips, are left out.", "A reflectance is a flat surface's at normal incidence, and the colour is that of its mirror reflection in daylight. They and ε are means over polarisations. The film is free-standing and has that mean ε, and the sunlight is AM1.5G. The sphere is far smaller than the wavelength, and a value for a range is a mean over photon energy. The dip is the lowest clear local minimum from 390 to 750 nm, and its place is only rough.", "The lowest plasmon is taken as the first energy at which ε₁ rises through zero with an ε₂ under 2, or under 5 if that zero is sharp. The strongest peak of energy loss can lie far higher. Over 8 eV ε₁ often grazes zero, so the plasmon can be many eV wide, and another zero could have counted. Its energy hasn't been tested against measurement.", "The remaining notes are on the crystal's structure and ground state.", "A real form can lie above another if it is made at high pressure or temperature. DFT can also misrank two forms, as r²SCAN puts rutile above anatase, and hcp Co above bcc."], "values": {"unscreened_plasma_energy_of_free_electrons_eV": 4.03, "least_unscreened_plasma_energy_over_polarisations_eV": 3.18, "polarisation_of_plasmon_and_onset": "along a", "lowest_plasmon_eV": 14.33, "interband_onset_eV": null, "reflectance_percent": {"450 nm": 47, "550 nm": 50, "633 nm": 60, "650 nm": 60}, "permittivity_at_633_nm": {"ε1": -5.7, "ε2": 21}, "dip_in_reflectance": {"wavelength_nm": 410, "reflectance_percent": 42}, "interband_ε2": {"0.5 eV": 42, "0.75 eV": 29, "1 eV": 20, "1.25 eV": 24, "1.5 eV": 30, "2 eV": 19, "3 eV": 12, "5 eV": 9.2}, "plasmonic_quality_−ε1/ε2_at_633_nm": 0.27, "colour_CIELAB": {"L*": 77, "a*": 4, "b*": 6, "C*": 7}, "sunlight_absorbed_by_an_opaque_piece_percent": 44, "daylight_through_a_10_nm_film_percent": 28, "width_of_hyperbolic_range_eV": 0.0, "absorption_of_a_small_sphere_in_water_um2_per_um3": {"400 to 700 nm": 17, "700 to 1350 nm": 5.0}, "mean_interband_ε2_from_800_to_2500_nm": 27}, "structure": {"cell": {"a": 4.063, "b": 10.183, "c": 6.628}, "sites": [["Y", "4c", 0, 0.0684, 0.25], ["Ni", "4c", 0, 0.7879, 0.25], ["Ga", "8f", 0, 0.3504, 0.0551]], "relaxed_in": "r²SCAN", "starting_structure": "a measured one from the Crystallography Open Database"}, "ground_state": {"method": "r²SCAN", "program": "dft", "energy_above_hull_meV_per_atom": 14, "magnetic_order": "none"}, "notes_on_the_results": {"notes": ["The free electrons' plasma energy is 4.03 eV (4.9 along a, 3.8 along b and 3.2 along c). The plasmon is given for light polarised along a, where the crystal conducts best. That polarisation's ε₁ first rises through zero at 1.19 eV, but with an ε₂ of 10 that is too damped to count as a plasmon. The lowest zero that is sharp, or has little loss, is the plasmon at 14.33 eV.", "Up to 8 eV, the mean ε₂ of the transitions between bands has a local peak of 30 at 1.5 eV. For light polarised along a, the ε₂ of the transitions between bands is already over 1 at 0.3 eV, the lowest energy that is looked at, so no onset is given. A clear window, in which it stays under 1 just above the plasmon, is looked for only where the plasmon lies under 5 eV.", "At 633 nm, depending on the polarisation, it reflects 61% along a, 64% along b and 55% along c, a contrast of 9 points.", "The absorption of a small sphere of it in water has no strong, clear peak between 0.5 and 5 eV, but rises to 54 μm² per μm³ by 5 eV. The sphere's plasmon needs ε₁ near −3.5 and a small ε₂.", "From 3.18 eV to 4.52 eV, ε₁ is negative for one polarisation and positive for another, and that is the widest of several such stretches. But to count as hyperbolic it has to be larger in size than ε₂ in both, and no such range is 0.05 eV wide. Within that stretch it comes nearest at 4.12 eV, where ε is 3.3 + 12i along a, −2.7 + 10i along b and −3.3 + 12i along c.", "The remaining notes are on the crystal's structure and ground state.", "The crystal lies 14 meV per atom above another structure of this formula, one built by analogy with a form of SmNiGa₂, in space group Cmmm."]}, "run_times": {"this_property": ["r²SCAN single point with independent-particle optics (8 atoms, 540 k-points, 61 empty bands): 38 min on 4 vCPUs (AMD EPYC)."]}}